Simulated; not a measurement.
{"formula": "CuCrO4", "space_group": "C2/c", "property": "effective masses", "method": {"name": "r²SCAN without spin–orbit coupling or phonons, as the bare bands' conductivity masses, averaged over each edge's carriers at 300 K", "program": "The DFT code and BoltzTraP2 26.3.1"}, "notes": ["A carrier's mass is the harmonic mean over directions.", "The distance to the next band is the least at one k-point, among the states within 0.1 eV of the edge.", "The moments are held in their order, which a real crystal may have lost at 300 K. Another order, even of nearly the same energy, can halve or double a heavy mass.", "The remaining notes are on the crystal's structure and ground state.", "r²SCAN can choose the wrong magnetic order, or give one to a crystal that really has none."], "caution": "Some of these results are doubtful; see the notes after them.", "values": {"electron_mass_mₑ": 5.6, "electron_masses_by_direction_mₑ": {"at 7° from c": 3.1, "along b": 6.6, "at 7° from the normal to the bc plane": 16}, "electron_density_of_states_mass_mₑ": 5.5, "effective_density_of_conduction_states_at_300_K_per_cm3": 3.2e+20, "distance_to_the_next_conduction_band_of_its_spin_eV": 0.16, "hole_mass_mₑ": 3.8, "hole_masses_by_direction_mₑ": {"at 2° from the normal to the ab plane": 1.7, "along b": 8.4, "at 2° from a": 14}, "hole_density_of_states_mass_mₑ": 4.2, "effective_density_of_valence_states_at_300_K_per_cm3": 2.2e+20, "distance_to_the_next_valence_band_of_its_spin_eV": 0.21}, "structure": {"cell": {"a": 8.544, "b": 4.722, "c": 8.626, "beta": 90.81}, "sites": [["Cu", "4c", 0.25, 0.25, 0], ["Cr", "4e", 0, 0.0272, 0.25], ["O", "8f", 0.0586, 0.2286, 0.1063], ["O", "8f", 0.1454, 0.174, 0.8109]], "relaxed_in": "r²SCAN", "starting_structure": "a calculated one from the Open Quantum Materials Database"}, "ground_state": {"method": "r²SCAN", "program": "dft", "energy_above_hull_meV_per_atom": 51, "magnetic_order": "antiferromagnetic"}, "notes_on_the_results": {"notes": ["The gap of these bands, 0.98 eV, is well under HSE06's, 2.82, but HSE06 can overstate the gaps of such compounds, so either may be the nearer.", "The magnetic cell is twice as large as the crystal's primitive cell. That folds the bands, so the next band can be the same one, brought from another wavevector.", "The remaining notes are on the crystal's structure and ground state.", "The crystal's relaxation moved far from the starting structure.", "The crystal lies 51 meV per atom above another structure of this formula, one from our own calculations in space group C2/c too but with its atoms arranged differently.", "Another structure of this formula, one from the Materials Project in space group Cmcm, lies 39 meV per atom below the crystal.", "Without a U, the gap in r²SCAN of a compound with moments on an open d shell can be several times too narrow."], "on_the_method": {"known_error": "We have no test on magnets or on bands as narrow as its electrons' and holes', whose masses depend strongly on the functional, and whose real carriers often hop as small polarons."}}, "run_times": {"this_property": ["r²SCAN single point with band energies, 6 runs (24 atoms, 120 k-points, spin-polarised): from 38 s (bands at 52 k-points) to 78 s (bands at 320 k-points) on 16 vCPUs (AMD EPYC), summing to 5.9 min.", "BoltzTraP2, band interpolation and Boltzmann transport (24 atoms, 8 bands, 668 irreducible k-points): 37 s on 4 vCPUs (AMD EPYC).", "Together these used 97 vCPU-minutes."]}}